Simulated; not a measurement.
{"formula": "Ti8GeSi7", "space_group": "P-1", "property": "core-level shift in X-ray photoemission", "of": {"line": "Si 2p", "reference": "silicon, in space group 227"}, "method": {"name": "r²SCAN without spin–orbit coupling, with a core electron lifted to the Fermi level on one atom in a supercell of 32 atoms, and the valence electrons relaxed (ΔSCF). Our own script subtracts the reference crystal's result", "program": "VASP 6.6.1, with our DFT code and pydefect 0.10.1 for a charged supercell's images", "known_error": "In our tests on 43 lines of metals it missed the measured shifts by 0.3 eV on average, and Pd's and Pt's in intermetallics were about 0.6 too high."}, "notes": ["The reference is counted from its valence band's top, so the shift is higher than it would be from its Fermi level, by up to its gap. The reference's hole is corrected for its periodic images, and that is subtracted with it.", "The sites of Si are numbered as the structure lists them, and a value without a site is the mean over its atoms.", "A positive shift is a higher binding energy than the reference's. The initial-state part is from the level's depth in the ground state, and the screening part is positive where the hole is screened less well than in the reference. Satellites, vibrations and surfaces are left out.", "The level's depth is from the crystal's own cell, and the screening part from two runs of the supercell with the same settings, with the hole and without. There the hole's atom is a species of its own, and the others may have softer PAW files.", "The reference was calculated at its measured structure."], "structure": {"cell": {"a": 8.227, "b": 8.233, "c": 8.837, "alpha": 110.16, "beta": 110.12, "gamma": 105.11}, "sites": [["Ti", "2i", 0.0361, 0.2114, 0.3754], ["Ti", "2i", 0.0871, 0.405, 0.1279], ["Ti", "2i", 0.1625, 0.8411, 0.3771], ["Ti", "2i", 0.2143, 0.0393, 0.1246], ["Ti", "2i", 0.2862, 0.4585, 0.872], ["Ti", "2i", 0.3359, 0.6592, 0.6243], ["Ti", "2i", 0.4129, 0.0894, 0.8751], ["Ti", "2i", 0.4608, 0.2888, 0.6227], ["Ge", "2i", 0.2594, 0.7118, 0.1248], ["Si", "2i", 0.0121, 0.4679, 0.625], ["Si", "2i", 0.0934, 0.1368, 0.8748], ["Si", "2i", 0.1565, 0.112, 0.625], ["Si", "2i", 0.2382, 0.7831, 0.8725], ["Si", "2i", 0.344, 0.3869, 0.3751], ["Si", "2i", 0.4068, 0.3622, 0.1249], ["Si", "2i", 0.49, 0.0353, 0.3773]], "relaxed_in": "r²SCAN", "starting_structure": "an ordered model of a disordered alloy, made by putting other elements into a structure from the Materials Project or the Crystallography Open Database and relaxing it with the learned potential PET-OMat"}, "values": {"binding_energy_from_the_fermi_level_eV": 98.69, "binding_energy_shift_eV": -0.1, "initial_state_part_eV": 0.13, "screening_part_eV": -0.23, "binding_energy_from_the_fermi_level_by_site_eV": {"Si1": 98.69, "Si2": 98.68, "Si3": 98.66, "Si4": 98.7, "Si5": 98.67, "Si6": 98.68, "Si7": 98.72}, "binding_energy_shift_by_site_eV": {"Si1": -0.1, "Si2": -0.11, "Si3": -0.13, "Si4": -0.09, "Si5": -0.12, "Si6": -0.11, "Si7": -0.07}, "initial_state_part_by_site_eV": {"Si1": 0.12, "Si2": 0.11, "Si3": 0.09, "Si4": 0.16, "Si5": 0.1, "Si6": 0.12, "Si7": 0.18}, "screening_part_by_site_eV": {"Si1": -0.22, "Si2": -0.22, "Si3": -0.22, "Si4": -0.25, "Si5": -0.22, "Si6": -0.23, "Si7": -0.25}, "counted_from": "the Fermi level", "reference_counted_from": "the valence band's top"}, "ground_state": {"method": "r²SCAN", "program": "our DFT code", "energy_above_hull_meV_per_atom": 8, "magnetic_order": "none"}, "run_times": {"this_property": ["Our DFT code, r²SCAN DFPT permittivity and Born charges with their ground state (2 atoms, 9×9×9 k-mesh, further k-points of its own for the field's response): 3 s on 4 vCPUs (AMD EPYC).", "pydefect, image-charge correction: 2 s on 4 vCPUs (AMD EPYC).", "Its runs, timed or not, include those on its reference."]}}